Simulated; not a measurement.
{"film": "amorphous In–Ga oxide (In:Ga = 1:2)", "defect": "an oxygen vacancy", "method": "Plane-wave PAW DFT in VASP 6.6.1, with the potentials In_d, Ga_d_GW, Zn, O and H, at 450 eV, in a periodic amorphous cell of about 72 metal atoms, made self-consistent at the one k-point (¼, ¼, ¼). Each run begins with a rough one in PBEsol, which in a charged cell gives a BRMIX warning, as it starts from neutral atoms. Every run is a single point at a structure that r²SCAN relaxed in our DFT code, in a cell that a learned potential had quenched. A defect's structure is a minimum from a search about one site. It needn't be the lowest there, nor its charge the stable one. The cell has one defect for about 100 O, and a uniform background cancels any charge. Its O are matched to the perfect film's by the least movement, which also names any vacant site, and a distance from the defect is from the nearest of that site and its H. The O K edge is the absorption of X-rays by one O's 1s electron, in the dipole approximation, as the mean of three polarisations. The cell is made self-consistent, without spin, with a whole 1s electron or half of one taken from that O and from the cell, in the meta-GGA r²SCAN or LAK. With that density held, the empty levels are found at four special k-points. A line's energy is its level, plus the cost in total energy of the whole hole in the same functional, plus one constant for each method, which puts crystalline ZnO's highest peak at 537.6 eV, the median of seven published spectra, which span 1.1 eV. Lines are Gaussians, 1 eV wide at half height, and there are no vibrations or excitations of a second electron. Everything is for 528 to 548 eV. The edge is where the cross-section first reaches 0.25 Mb, the mean energy is weighted by it, and a peak is a maximum that stands out by 3% of the highest. An initial-state shift is the depth of r²SCAN's 1s level with no hole, less the mean in the perfect cell. For that, the levels of the half of the atoms that lie furthest from the defect are aligned with the perfect cell's. The O is the hydroxyl's, or at a vacancy the one within 4 Å whose level the vacancy changes most, up or down. It's compared with the O at the same site of the perfect film. A film's spectrum would be the mean over all its O. The initial-state shifts aren't corrected for the charged defect's periodic images or background. In, Ga and Zn count as bonded to O within 2.65, 2.35 and 2.5 Å, and to H within 2.45, 2.2 and 2.25, and H to O within 1.3.", "film's_making": "The film is modelled by 8 cubic, periodic and stoichiometric cells of 180 atoms, with no surface and no hydrogen of their own. A learned potential cooled each from a melt, at 10 K/ps from 1,900 to 700 K, at no pressure. r²SCAN relaxed the cells to zero pressure, though a cube keeps a shear stress of about 1 GPa, and aged them: it put a vacancy (neutral, and +2) or a proton at each O, or a hydride beside each metal atom, relaxed, undid that and relaxed again, and kept any form that was over 0.04 eV lower with no O–O or metal–metal bond. A wider search can still find lower ones. A sputtered or ALD film isn't made so, and its structure may differ.", "known_errors": "At three sites in r²SCAN with a whole hole, a 3×3×3 mesh in place of the four k-points changed the cross-section by 1% on average, and moved the edge and peaks by at most 0.1 eV, though a faint peak can come or go. No larger cell was tried, and no second code has repeated a spectrum.", "lab_check": "Six measured peaks of crystalline β-Ga₂O₃, In₂O₃ and Mg(OH)₂ were compared with our nearest ones. On the scale that we had fixed beforehand, from the highest peaks of ZnO and MgO, r²SCAN's with a whole hole were 1.0 eV off on average, or 30% of the peaks' spacing, which misses our bar of 15%. That matched different peaks of MgO, so after seeing the spectra we set the scale here on ZnO alone. On it the miss is 0.5 eV (15%) with a whole hole in either functional, which is no fresh test. Half a hole does as well on the oxides, but gives no separate first peak in the hydroxide. The heights weren't checked, and we found no measured spectrum of a film like these or of a defect.", "series": "O K edges: oxygen vacancies in amorphous In–Ga oxide (In:Ga = 1:2)", "cell": {"name": "cell 2, site 164", "atoms_with_no_defect": "In24 Ga48 O108", "side_Å": 13.1, "film's_density_g/cm³": 5.82}, "charge": "+2", "metals_about_the_vacant_site_in_the_perfect_film": "In2Ga", "atoms_within_4_Å_of_the_defect_or_described_below,_by_their_numbers_in_this_cell,_xyz_in_Å": "the vacant site: 0.00 0.00 0.00; O 102: 1.51 1.19 0.51; Ga 46: 1.81 -0.49 0.97; O 164: -2.14 0.61 -0.05; In 7: -0.69 2.28 0.18; In 1: -2.23 -1.43 0.46; O 163: 1.71 -0.04 -2.19; O 97: 1.01 -0.74 2.55; Ga 35: 0.15 0.67 -2.95; O 167: 2.42 -1.86 -0.05; O 171: -0.26 2.27 -2.09; O 144: -1.42 -0.25 -2.84; O 78: -2.09 -0.51 2.52; Ga 69: 2.05 -1.87 -1.91; O 178: -1.61 2.06 2.23; In 21: -0.52 0.59 3.58; Ga 68: -3.05 0.25 -2.02; O 84: 0.98 3.54 -0.14; Ga 24: -3.19 1.08 1.63; Ga 25: 2.82 2.51 0.20; O 157: 0.62 -2.62 -2.80; O 166: -1.80 -3.18 1.35; O 79: 0.60 -3.90 0.37; O 134: -3.53 -1.38 -1.18", "O": "atom 134", "is": "the most changed O within 4 Å", "neighbours_(and_how_many_O_each_metal_has)": "Ga at 1.89 Å (5 O), Ga at 2.07 Å (5 O), In at 2.09 Å (5 O), In at 2.22 Å (6 O)", "from_the_defect_Å": 3.97, "in_the_perfect_film": "Ga at 1.98 Å (6 O), In at 2.12 Å (5 O), In at 2.12 Å (5 O), Ga at 2.34 Å (5 O)", "moved_from_there_Å": 0.48, "initial-state_shift_in_r²SCAN_eV": 0.4, "of_which_the_change_from_the_perfect_film_eV": 0.92, "absorption_in_the_perfect_film": {"cross-section_in_Mb_at_every_0.5_eV_from_528_eV": {"r²SCAN, whole hole": "0.00 0.00 0.00 0.00 0.01 0.03 0.11 0.30 0.57 0.72 0.65 0.57 0.66 0.79 0.81 0.69 0.56 0.52 0.57 0.62 0.60 0.67 0.78 0.86 0.86 0.82 0.76 0.70 0.61 0.53 0.43 0.38 0.37 0.35 0.33 0.30 0.31 0.32 0.32 0.31 0.30", "r²SCAN, half a hole": "0.00 0.00 0.00 0.00 0.02 0.06 0.15 0.32 0.58 0.76 0.68 0.58 0.66 0.81 0.86 0.76 0.63 0.60 0.66 0.64 0.64 0.73 0.88 0.99 1.01 0.98 0.96 0.93 0.87 0.70 0.57 0.53 0.50 0.45 0.39 0.37 0.38 0.38 0.37 0.36 0.35", "LAK, whole hole": "0.00 0.00 0.00 0.00 0.01 0.05 0.17 0.40 0.62 0.63 0.52 0.48 0.61 0.77 0.81 0.70 0.58 0.52 0.55 0.58 0.56 0.63 0.75 0.85 0.84 0.77 0.72 0.68 0.60 0.51 0.42 0.38 0.37 0.35 0.32 0.31 0.31 0.32 0.32 0.30 0.29"}, "peaks_in_eV_(and_Mb)": {"r²SCAN, whole hole": "532.5 (0.72), 534.8 (0.82), 539.7 (0.87)", "r²SCAN, half a hole": "532.6 (0.76), 534.9 (0.87), 537.1 (0.66), 539.9 (1.01)", "LAK, whole hole": "532.2 (0.65), 534.8 (0.82), 539.7 (0.86)"}, "edge_eV": {"r²SCAN, whole hole": 531.39, "r²SCAN, half a hole": 531.31, "LAK, whole hole": 531.21}, "mean_energy_eV": {"r²SCAN, whole hole": 538.69, "r²SCAN, half a hole": 538.98, "LAK, whole hole": 538.68}}, "absorption_with_the_defect": {"cross-section_in_Mb_at_every_0.5_eV_from_528_eV": {"r²SCAN, whole hole": "0.00 0.00 0.00 0.00 0.00 0.02 0.08 0.16 0.26 0.41 0.51 0.64 0.90 1.14 1.06 0.76 0.57 0.50 0.45 0.44 0.47 0.60 0.72 0.78 0.77 0.73 0.73 0.73 0.72 0.69 0.62 0.51 0.39 0.34 0.38 0.42 0.41 0.41 0.42 0.40 0.36", "r²SCAN, half a hole": "0.00 0.00 0.00 0.00 0.01 0.04 0.11 0.21 0.35 0.43 0.45 0.56 0.85 1.10 1.15 0.95 0.73 0.60 0.51 0.49 0.57 0.66 0.73 0.80 0.84 0.86 0.83 0.85 0.94 0.96 0.85 0.63 0.47 0.45 0.49 0.48 0.49 0.52 0.52 0.47 0.41", "LAK, whole hole": "0.00 0.00 0.00 0.00 0.00 0.04 0.13 0.18 0.27 0.39 0.48 0.64 0.93 1.09 0.96 0.73 0.56 0.47 0.43 0.42 0.48 0.59 0.67 0.72 0.72 0.68 0.68 0.71 0.71 0.66 0.59 0.49 0.38 0.34 0.38 0.41 0.41 0.42 0.43 0.40 0.35"}, "peaks_in_eV_(and_Mb)": {"r²SCAN, whole hole": "534.6 (1.16), 539.7 (0.78), 546.8 (0.42)", "r²SCAN, half a hole": "534.8 (1.16), 542.3 (0.96), 546.7 (0.52)", "LAK, whole hole": "534.5 (1.09), 539.8 (0.73), 541.7 (0.72), 546.7 (0.43)"}, "edge_eV": {"r²SCAN, whole hole": 531.96, "r²SCAN, half a hole": 531.65, "LAK, whole hole": 531.93}, "mean_energy_eV": {"r²SCAN, whole hole": 539.17, "r²SCAN, half a hole": 539.44, "LAK, whole hole": 539.15}}, "change_from_the_perfect_film_eV": {"edge": {"r²SCAN, whole hole": 0.57, "r²SCAN, half a hole": 0.34, "LAK, whole hole": 0.72}, "mean energy": {"r²SCAN, whole hole": 0.47, "r²SCAN, half a hole": 0.47, "LAK, whole hole": 0.48}}, "run_times": ["r²SCAN ground state, with core levels and field gradients, in VASP, 2 runs (179 to 180 atoms): 681 to 780 s each on 16 vCPUs (AMD EPYC, Intel Xeon).", "r²SCAN single point with a core hole, and its absorption at that density, in VASP, 2 runs (179 to 180 atoms): 2,061 to 2,845 s each on 16 vCPUs (AMD EPYC).", "r²SCAN single point with half a core hole, and its absorption at that density, in VASP, 2 runs (179 to 180 atoms): 2,655 to 3,596 s each on 16 vCPUs (AMD EPYC, Intel Xeon).", "LAK single point with a core hole, and its absorption at that density, in VASP, 2 runs (179 to 180 atoms): 2,707 to 2,914 s each on 16 vCPUs (AMD EPYC, Intel Xeon).", "LAK ground state, with core levels and field gradients, in VASP, 2 runs (179 to 180 atoms): 835 to 977 s each on 16 vCPUs (AMD EPYC)."]}